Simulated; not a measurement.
{"formula": "RbBa4P3O", "space_group": "I4/mcm", "property": "relaxed structure and formation energy", "method": {"name": "r²SCAN+rVV10", "program": "dft"}, "notes": ["A learned potential took the relaxation's first steps, and DFT finished it. No distortion of lower symmetry was looked for, except any that an order of spins or orbitals brings, so the crystal may be unstable against one.", "The hull is built from a list of measured and predicted phases of these elements, in the same method. Most of those were relaxed by a learned potential and then loosely by DFT, which in a few left the potential's cell as it was.", "A label such as P1 counts that element's sites, in the structure's order.", "The formation energy is relative to bcc Rb, bcc Ba, black P (measured enthalpies usually start from red P or else from white P, which lies higher) and O₂ molecules.", "Our list of phases has no other structure of this formula, so none was compared.", "The gap in r²SCAN+rVV10 is typically 20 to 30% too narrow, by our tests."], "structure": {"cell": {"a": 8.273, "c": 15.592}, "sites": [["Rb", "4c", 0, 0, 0], ["Ba", "16l", 0.1683, 0.6683, 0.1495], ["P", "4a", 0, 0, 0.25], ["P", "8h", 0.4029, 0.9029, 0], ["O", "4b", 0, 0.5, 0.25]], "relaxed_in": "r²SCAN+rVV10", "before_relaxation": {"source": "a guess, made by putting other elements into another crystal's structure, and relaxing or resizing it with learned potentials", "space_group": "I4/mcm", "cell": {"a": 8.343, "c": 15.697}, "sites": [["Rb", "4c", 0, 0, 0], ["Ba", "16l", 0.1663, 0.6663, 0.1492], ["P", "4a", 0, 0, 0.25], ["P", "8h", 0.4031, 0.9031, 0], ["O", "4b", 0, 0.5, 0.25]]}}, "values": {"formation_energy_eV_per_atom": -1.524, "energy_above_hull_meV_per_atom": 0, "cohesive_energy_eV_per_atom": 4.1, "band_gap_eV": 1.33, "gap_is_direct": false, "least_direct_gap_eV": 1.51, "density_g_per_cm3": 4.63, "volume_Å3_per_atom": 29.64, "magnetic_order": "none", "dimensions_of_bonding": 3, "is_polar": false, "nearest_neighbours_Å": {"P–P": 2.27, "Ba–O": 2.52, "Ba–P": 3.26, "Rb–P": 3.43}, "neighbours": {"Rb": "6 P (4 at 3.43 and 2 at 3.90 Å) and 8 Ba at 3.86 Å [RbP₆ octahedron, uneven bonds]", "Ba": "1 O at 2.52 Å and 5 P (2 at 3.26, 2 at 3.45 and 1 at 3.60 Å)", "P1": "8 Ba at 3.45 Å and 2 Rb at 3.90 Å", "P2": "1 P at 2.27 Å, 6 Ba (4 at 3.26 and 2 at 3.60 Å) and 2 Rb at 3.43 Å", "O": "4 Ba at 2.52 Å"}, "shortest_distances_of_other_pairs_Å": {"Ba–Ba": 3.67}, "lowest_mixture_of_other_formulas": [{"formula": "Ba5P4", "space_group": "Cmce", "share_of_atoms": 0.5, "formation_energy_eV_per_atom": -1.291, "structure_is_from": "the Materials Project"}, {"formula": "RbBaP", "space_group": "Pnma", "share_of_atoms": 0.292, "formation_energy_eV_per_atom": -0.899, "structure_is_from": "OQMD"}, {"formula": "BaO", "space_group": "Fm-3m", "share_of_atoms": 0.111, "formation_energy_eV_per_atom": -2.831, "structure_is_from": "the Materials Project"}, {"formula": "RbBaPO4", "space_group": "Pnma", "share_of_atoms": 0.097, "formation_energy_eV_per_atom": -2.945, "structure_is_from": "the Materials Project"}], "energy_above_that_mixture_meV_per_atom": -16}, "notes_on_the_results": {"notes": ["Through its 5 P and 1 O, Ba shares faces with 2 Ba, edges with 8 Ba, and corners with 10 Ba (Ba–P–Ba 126 to 148°). That count leaves out Rb.", "The relaxed crystal is itself among the listed phases, one built by analogy with a form of RbBa₄Sb₃O.", "No moments survive from a start with parallel spins.", "The band gap is indirect, from the zone-boundary point k = (0.5, 0.5, 0) to a point near k = (0.2, 0.2, 1). The least direct gap lies at a point near k = (0.36, 0.36, 0). Here k is in the reciprocal axes of the conventional cell."], "on_the_method": {"known_error": "On compounds with a large volume per atom in our tests, it missed measured formation enthalpies by 0.06 eV per atom and volumes by 1.7% on average. Its competing phases and elements may have used any of our builds. Put on one zero, their energies agreed within 0.13 meV per atom in nine of ten, but about one magnetic run in fifty ended in another state."}}, "run_times": {"relaxation_and_ground_state": ["The learned potential PET-MAD, first guess at the structure, which DFT may not use (18 atoms): 9 s on 4 vCPUs (AMD EPYC).", "r²SCAN+rVV10 single point, 2 runs (18 atoms): 18 s (75 k-points) and 21 s (16 k-points, spin-polarised) on 4 vCPUs (Intel Xeon).", "r²SCAN+rVV10 relaxation (18 atoms, 16 k-points, 6 steps): 31 s on 4 vCPUs (Intel Xeon).", "r²SCAN+rVV10 single point with band energies, 3 runs (18 atoms, 16 k-points): from 9 s (bands at 38 k-points) to 11 s (bands at 32 k-points) on 16 vCPUs, summing to 30 s.", "r²SCAN+rVV10 single point with band energies (18 atoms, 16 k-points, bands at 10 k-points): 25 s on 4 vCPUs (Intel Xeon).", "Together these used 15 vCPU-minutes."]}}